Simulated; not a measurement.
{"formula": "RhPdZnIn", "space_group": "F-43m", "property": "relaxed structure and formation energy", "method": {"name": "r²SCAN", "program": "dft", "known_error": "On alloys and other crystals with few anions or none in our tests, it missed measured formation enthalpies by 0.05 eV per atom and volumes by 1.5% on average. Its competing phases and elements may have used any of our builds. Put on one zero, their energies agreed within 0.13 meV per atom in nine of ten, but about one magnetic run in fifty ended in another state."}, "notes": ["A learned potential took the relaxation's first steps, and DFT finished it. No distortion of lower symmetry was looked for, except any that an order of spins or orbitals brings, so the crystal may be unstable against one.", "The hull is built from a list of measured and predicted phases of these elements, in the same method. Most of those were relaxed by a learned potential and then loosely by DFT, which in a few left the potential's cell as it was.", "In our tests the cohesive energies of 22 transition metals missed by 0.4 eV per atom on average, and a compound carries its elements' errors in proportion.", "The states at the Fermi level are averaged over about 0.1 eV.", "Our list of phases has no other structure of this formula, so none was compared."], "structure": {"cell": {"a": 6.255}, "sites": [["Rh", "4a", 0, 0, 0], ["Pd", "4b", 0.5, 0.5, 0.5], ["Zn", "4c", 0.25, 0.25, 0.25], ["In", "4d", 0.75, 0.75, 0.75]], "relaxed_in": "r²SCAN", "before_relaxation": {"source": "a calculated one from the Alexandria database", "space_group": "F-43m", "cell": {"a": 6.327}, "sites": [["Rh", "4a", 0, 0, 0], ["Pd", "4b", 0.5, 0.5, 0.5], ["Zn", "4c", 0.25, 0.25, 0.25], ["In", "4d", 0.75, 0.75, 0.75]]}}, "values": {"formation_energy_eV_per_atom": -0.521, "energy_above_hull_meV_per_atom": 36, "cohesive_energy_eV_per_atom": 3.87, "band_gap_eV": 0.0, "states_at_fermi_level_per_eV_per_atom": 0.53, "unenhanced_sommerfeld_coefficient_mJ_per_K2_per_mol_of_atoms": 1.26, "density_g_per_cm3": 10.57, "volume_Å3_per_atom": 15.3, "magnetic_order": "none", "dimensions_of_bonding": 3, "is_polar": false, "nearest_neighbours_Å": {"Pd–Zn": 2.71, "Rh–In": 2.71, "Rh–Zn": 2.71}, "neighbours": {"Rh": "4 Zn at 2.71 Å, 4 In at 2.71 Å and 6 Pd at 3.13 Å", "Pd": "4 Zn at 2.71 Å, 4 In at 2.71 Å and 6 Rh at 3.13 Å", "Zn": "4 Pd at 2.71 Å, 4 Rh at 2.71 Å and 6 In at 3.13 Å", "In": "4 Rh at 2.71 Å, 4 Pd at 2.71 Å and 6 Zn at 3.13 Å"}, "lowest_mixture_of_other_formulas": [{"formula": "RhPd3Zn4", "space_group": "Pmmm", "share_of_atoms": 0.5, "formation_energy_eV_per_atom": -0.586, "structure_is_from": "Alexandria"}, {"formula": "RhIn", "space_group": "Pm-3m", "share_of_atoms": 0.375, "formation_energy_eV_per_atom": -0.515, "structure_is_from": "the Materials Project"}, {"formula": "Pd13In9", "space_group": "P-3m1", "share_of_atoms": 0.066, "formation_energy_eV_per_atom": -0.588, "structure_is_by_analogy": true}, {"formula": "Pd2In3", "space_group": "P-3m1", "share_of_atoms": 0.059, "formation_energy_eV_per_atom": -0.556, "structure_is_from": "the Materials Project"}], "energy_above_that_mixture_meV_per_atom": 36}, "notes_on_the_results": {"notes": ["The formation energy is relative to fcc Rh, fcc Pd (ferromagnetic in r²SCAN, unlike the real metal; the moments lower that metal by about 10 meV per Pd atom), hcp Zn and tetragonal In.", "No lower state came from starting with parallel or opposed spins. The first, coarse run had moments, which died in the relaxation."]}, "run_times": {"relaxation_and_ground_state": ["The learned potential PET-MAD, first guess at the structure, which DFT may not use (4 atoms): 15 s on 4 vCPUs (AMD EPYC).", "r²SCAN single point, 7 runs: from 4 s (4 atoms, 8×8×8 k-mesh, light settings) to 27 s (8 atoms, 256 k-points, spin-polarised, light settings) on 4 vCPUs, summing to 67 s.", "r²SCAN relaxation, 3 runs (4 atoms): from 10 s (9×9×9 k-mesh, spin-polarised, 4 steps) to 26 s (15×15×15 k-mesh, 2 steps) on 4 vCPUs (Intel Xeon), summing to 54 s.", "r²SCAN single point with band energies (4 atoms, 9×9×9 k-mesh, bands at 132 k-points): 7 s on 4 vCPUs (Intel Xeon).", "Together these used 9.5 vCPU-minutes."]}}